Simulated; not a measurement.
{"material": "amorphous Ge₃₆Sb₃₄Te₃₀", "family": "selector and phase-change alloys", "design": {"base": "Sb", "second": "Ge", "second_percent": 36, "third": "Te", "third_percent": 30, "fourth": null, "fourth_percent": 0}, "nominal_atomic_percent": {"Ge": 36.0, "Sb": 34.0, "Te": 30.0}, "method": "One cell of this glass, which learned potentials quenched from the melt and DFT then relaxed. One cell's values scatter about the glass's. The melts were cooled under a load, which was chosen to bring six trial glasses near their measured densities. So fast a quench leaves more disorder than a real glass has, and the composition may really crystallise or unmix. VASP then calculated the cells in r²SCAN+rVV10 at one k-point, without spin. A cell counts as relaxed if no force is over 0.15 eV/Å. A learned potential proposes how the ions follow a strain or a field, and directions in which it slides are pinned. That can leave one cell's modulus a fifth too high. The moduli are Voigt's averages, an upper bound. Neighbours are counted within 0.4 Å of the sum of their covalent radii but not across four-membered rings, and their means are over the atoms. The mean bond length averages each kind of bond's median. The formation energy is from the elements' crystals and molecules, whose runs had their own cutoff and k-meshes, with no correction. The electrons' responses are plain r²SCAN's. The spectrum is of independent electrons on a finer mesh, with the empty bands raised by HSE06's shift. Tauc's line is fitted where α is 100,000 to 400,000 per cm. The index is at 1550 nm, from that spectrum alone. The index leaves out the defects' absorption, below the Tauc gap or under 0.25 eV in r²SCAN. A nearly gapless cell's index can be a fifth from the others'.", "check_against_measurements": {"summary": "Against measurements on chalcogenide films and glasses, this method's mean error, and its root-mean-square error in a change, were: density 3% low and 4% (32 cases, and 1 with no value); Young's modulus 14% low and 20% (32 cases); index 7% high and 11% (18 cases); dielectric constant κ 4% high and 24% (8 cases, and 2 with no value); Tauc gap 22% low and 29% (27 cases). Over amorphous materials of all sorts, they were 1% high and 2% for 50 bond lengths, and 1% high and 13% for 53 coordination numbers. Between like materials the Tauc gap did no better than predicting no change. There were too few cases to judge dielectric constant κ. No formation energy or thermal conductivity was compared.", "properties": {"density": {"bar": "met", "least_change_taken_as_resolved": "10%"}, "Young's modulus": {"bar": "missed, with an error in a change of 20%, against a bar of 13% and 44% for predicting no change", "least_change_taken_as_resolved": "22%"}, "refractive index": {"bar": "missed, with an error in a change of 11%, against a bar of 3.5% and 22% for predicting no change", "least_change_taken_as_resolved": "13%"}, "mean bond length": {"bar": "missed, with an error in a change of 2.7% among films, against a bar of 2% and 22% for predicting no change", "least_change_taken_as_resolved": "4%"}, "mean coordination number": {"bar": "missed, with an error in a change of 13% (15% among films), against a bar of 10% and 69% for predicting no change", "least_change_taken_as_resolved": "17%"}}, "failed": {"Tauc gap, between like materials": "an error in a change of 29%, against a bar of 9% and 24% for predicting no change"}}, "doubts": ["Its gap in r²SCAN is under 0.25 eV on the spectrum's finer mesh, and defect levels often inflate such a cell's ε∞, which here is 26.2."], "atoms_in_the_cell": {"Ge": 36, "Sb": 34, "Te": 30}, "density_g_per_cm3": 5.812, "youngs_modulus_gpa": 36.379, "mean_coordination": 3.24, "mean_bond_length_angstrom": 2.737, "formation_energy_ev_per_atom": 0.095, "refractive_index": 5.693, "tauc_gap_ev": 0.282, "bulk_modulus_gpa": 25.939, "shear_modulus_gpa": 14.365, "electronic_dielectric_constant": 26.237, "hse06_gap_between_levels_at_gamma_ev": 0.632, "failures": [], "structure_from_the_learned_potential": {"cubic_cell_side_angstrom": 14.392, "positions_angstrom": {"Ge": [[3.648, 7.126, 13.677], [1.942, 12.144, 1.659], [2.601, 5.82, 4.058], [9.924, 3.107, 3.509], [2.544, 10.578, 5.211], [8.134, 4.702, 3.167], [2.341, 5.051, 14.04], [4.802, 4.04, 1.987], [1.833, 11.704, 9.162], [10.249, 6.921, 11.311], [8.669, 6.357, 4.905], [0.514, 7.048, 3.703], [12.246, 2.364, 13.051], [12.353, 9.692, 13.497], [2.659, 9.406, 13.21], [12.349, 6.912, 10.008], [13.188, 0.558, 10.063], [5.5, 7.043, 12.061], [9.112, 4.684, 11.631], [5.403, 14.346, 1.841], [7.78, 0.152, 5.31], [12.562, 14.052, 1.119], [0.18, 1.187, 7.298], [11.637, 13.916, 5.039], [4.679, 9.474, 4.648], [4.825, 7.039, 4.004], [5.782, 1.081, 4.105], [2.063, 1.505, 8.903], [4.204, 0.872, 7.839], [3.712, 12.695, 5.608], [3.716, 11.122, 0.307], [0.316, 5.668, 7.41], [14.339, 7.046, 11.476], [5.844, 10.149, 1.272], [3.703, 0.787, 5.441], [0.233, 9.256, 12.566]], "Sb": [[9.457, 13.3, 3.618], [2.19, 3.975, 2.113], [8.123, 6.32, 1.013], [2.796, 3.708, 10.204], [9.197, 10.029, 0.0], [3.674, 3.008, 12.861], [5.305, 6.626, 1.407], [11.795, 1.653, 6.673], [11.559, 8.6, 3.689], [9.907, 8.738, 7.915], [12.321, 4.103, 4.222], [12.298, 4.757, 8.388], [6.409, 4.523, 12.109], [11.896, 11.942, 6.771], [7.97, 13.314, 7.727], [8.706, 8.966, 10.531], [10.805, 14.004, 8.495], [1.389, 2.134, 5.05], [0.48, 10.907, 3.485], [2.0, 0.499, 13.652], [9.106, 10.986, 6.283], [4.434, 7.689, 9.669], [8.713, 0.747, 12.057], [10.334, 11.019, 11.884], [1.749, 6.321, 9.661], [12.664, 9.183, 8.627], [12.76, 6.262, 2.293], [6.447, 6.504, 6.387], [6.534, 1.955, 8.589], [5.598, 4.631, 9.331], [14.006, 7.973, 6.124], [11.225, 6.153, 5.933], [5.915, 3.758, 4.345], [2.532, 4.445, 6.355]], "Te": [[5.866, 0.99, 11.108], [5.683, 11.842, 3.927], [7.504, 12.179, 0.6], [3.76, 10.159, 10.915], [9.614, 2.616, 10.026], [11.717, 14.259, 12.363], [0.577, 13.004, 6.991], [6.077, 9.281, 6.881], [0.165, 12.525, 14.17], [6.599, 9.279, 13.069], [11.882, 10.621, 1.566], [13.92, 10.947, 10.621], [4.671, 12.664, 8.092], [10.162, 3.772, 13.899], [8.987, 2.46, 5.902], [9.73, 1.088, 1.853], [13.778, 13.978, 3.594], [11.194, 7.307, 13.759], [1.902, 9.296, 7.375], [8.715, 8.403, 3.202], [2.687, 0.253, 2.148], [8.028, 12.617, 10.974], [13.64, 3.115, 10.944], [4.194, 13.1, 13.06], [14.224, 5.5, 13.565], [1.402, 14.157, 10.736], [13.711, 2.136, 0.783], [5.967, 2.247, 0.498], [8.203, 6.023, 8.703], [1.5, 8.677, 1.926]]}}, "structure_relaxed_by_dft": {"cubic_cell_side_angstrom": 14.46, "positions_angstrom": {"Ge": [[3.721, 7.136, 13.805], [2.064, 12.212, 1.664], [2.513, 5.903, 4.077], [10.001, 3.04, 3.629], [2.552, 10.679, 5.218], [8.154, 4.649, 3.299], [2.267, 5.151, 14.15], [4.866, 4.073, 2.064], [1.823, 11.782, 9.286], [10.329, 7.085, 11.417], [8.714, 6.374, 4.987], [0.349, 7.064, 3.675], [12.289, 2.442, 13.116], [12.703, 10.306, 13.57], [2.869, 9.457, 13.296], [12.422, 7.075, 10.121], [13.155, 0.676, 10.076], [5.465, 6.845, 12.084], [9.162, 4.835, 11.748], [5.449, 0.027, 1.754], [7.804, 14.393, 5.228], [12.673, 14.174, 1.13], [0.166, 1.403, 7.405], [11.683, 13.883, 4.895], [4.694, 9.605, 4.713], [4.77, 7.129, 4.144], [5.752, 0.97, 4.144], [2.076, 1.574, 9.005], [4.232, 0.923, 7.947], [2.955, 12.963, 6.037], [3.902, 11.195, 0.339], [0.315, 5.743, 7.505], [14.422, 7.199, 11.587], [6.15, 10.536, 1.409], [3.68, 0.839, 5.543], [0.428, 9.367, 12.688]], "Sb": [[9.491, 13.315, 3.434], [2.237, 4.024, 2.142], [8.107, 6.284, 1.058], [2.975, 3.773, 10.174], [9.34, 10.287, 14.392], [3.626, 3.172, 12.917], [5.32, 6.682, 1.531], [11.613, 1.265, 6.908], [11.48, 8.504, 3.585], [10.026, 8.803, 7.94], [12.393, 4.041, 4.404], [12.384, 4.834, 8.606], [6.477, 4.365, 12.14], [12.014, 11.521, 6.106], [8.153, 12.802, 7.433], [8.55, 8.917, 10.552], [10.957, 13.212, 8.246], [1.4, 2.268, 5.143], [0.518, 11.007, 3.474], [2.066, 0.565, 13.686], [9.248, 10.609, 5.826], [4.404, 7.64, 9.69], [8.751, 0.815, 12.203], [10.232, 11.05, 11.684], [1.741, 6.341, 9.787], [12.779, 9.28, 8.629], [12.678, 6.01, 2.332], [6.484, 6.601, 6.514], [6.648, 1.849, 8.685], [5.88, 4.566, 9.31], [13.895, 7.959, 6.116], [11.276, 6.197, 6.055], [5.9, 3.685, 4.473], [2.555, 4.585, 6.411]], "Te": [[5.924, 0.973, 11.21], [5.691, 11.818, 3.767], [7.671, 12.592, 0.521], [3.854, 10.14, 10.924], [9.724, 2.681, 10.182], [11.763, 14.397, 12.419], [0.495, 13.183, 7.129], [6.116, 9.408, 6.936], [0.214, 12.639, 14.265], [6.94, 8.723, 13.222], [11.738, 10.774, 1.717], [13.965, 11.038, 10.751], [4.531, 12.768, 8.149], [10.299, 3.921, 14.012], [8.994, 2.229, 5.975], [9.736, 1.142, 1.831], [13.9, 14.247, 3.581], [11.272, 7.818, 13.747], [1.796, 9.349, 7.325], [8.648, 8.368, 3.084], [2.74, 0.279, 2.146], [8.071, 12.782, 11.066], [13.764, 3.197, 11.049], [4.192, 13.164, 13.067], [14.214, 5.691, 13.719], [1.288, 14.273, 10.802], [13.776, 2.186, 0.763], [6.133, 2.369, 0.564], [8.404, 5.896, 8.608], [1.263, 8.731, 1.864]]}}, "run_times": ["melt and quench on a learned NEP in LAMMPS, and an anneal on PET-MAD-S 1.6, 6 runs (100 atoms): 708 to 1,134 s each on 4 vCPUs (AMD EPYC, Intel Xeon).", "r²SCAN+rVV10 relaxation in VASP, 6 runs (100 atoms): 396 to 1,003 s each on 16 vCPUs (AMD EPYC, Intel Xeon).", "r²SCAN response to a field in VASP, with no result, 3 runs: 73 to 132 s each on 16 vCPUs (AMD EPYC, Intel Xeon).", "r²SCAN+rVV10 elastic constants in VASP, 6 runs (100 atoms): 652 to 1,133 s each on 16 vCPUs (AMD EPYC, Intel Xeon).", "HSE06 levels in VASP, 4 runs (100 atoms): 139 to 261 s each on 16 vCPUs (AMD EPYC).", "r²SCAN optical spectrum in VASP, 4 runs (100 atoms): 351 to 794 s each on 16 vCPUs (AMD EPYC, Intel Xeon).", "r²SCAN response to a field in VASP (100 atoms): 2,536 s on 16 vCPUs (Intel Xeon).", "r²SCAN+rVV10 force constants in VASP (100 atoms): 520 s on 16 vCPUs (AMD EPYC)."]}